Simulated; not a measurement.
{"material": "amorphous SiO₂/largely crystalline HfO₂ with an oxide layer of 75% Tl and 25% La", "family": "dipole layers between amorphous silica and largely crystalline hafnia", "design": {"dopant": "Tl", "codopant": "La", "share": 25}, "added_cations_1e14_per_cm2": {"La": 1.81, "Tl": 5.44}, "method": "Learned potentials made this structure. NEP89 quenched the two films, and PET-MAD relaxed them, and then, with every mass set to 25 u, melted the middle of the stack at 5000 K, held it at 3200 K for 4.5 ps, cooled it to 1400 K in 9 ps and then to 100 K, and relaxed it. r²SCAN at 500 eV (PAW, Γ point, dipole correction) then relaxed it for up to 12 steps, towards 0.12 eV/Å. Atoms tagged 0 stayed where the potentials put them, and those tagged 2 moved as one body. The undoped stacks' and crystalline oxides' values were calculated beforehand in the DFT code, with the same PAW files. A threshold shift is the vacuum step of a blank, which is the same stack with a layer of HfO₂, less this stack's.", "check_against_measurements": "This method missed its check: for six elements, differences between mean shifts were 0.32 V off, where 0.25 was allowed and predicting no change gives 0.44. That supports a large change's direction, and not its size. The other quantities are unchecked. No measured shift was compared for Tl.", "limits": "There is no silicon channel, gate metal or fixed charge, and the layer was put at the interface by hand. The potentials have no explicit long-range electrostatics. PET-MAD's energies favour large dipoles more than r²SCAN's do, so it probably exaggerates differences between layers. The slab's free faces can set its gap. The melt's height is fixed by an assumed volume for each oxide, which the added thickness mostly repeats.", "note": "This is one small glass. Its step scatters from glass to glass by 0.6 to 1.2 V, depending on the layer, so only the mean of many is a prediction. A state's shares are as the DFT code divides it among the atoms, and another division would give other shares.", "zero_of_the_shifts": "The blank only adds HfO₂ to HfO₂, which should shift nothing, yet its vacuum step lies 0.26 ± 0.05 V from that of the stack with no layer, for an unknown cause. So the zero of these shifts is unsure by about that much, and those from the blank were mostly more negative than the measured ones.", "threshold_shift_of_all_cells_V": {"mean": -1.09, "standard_error": 0.087, "cells": 125, "mean_from_the_stack_with_no_layer": -0.82}, "r2SCAN": {"vacuum_step_hafnia_less_silica_eV": 2.357, "slab_gap_eV": 1.609, "highest_filled_state_shares": {"Si": 0.0, "O": 0.78, "Hf": 0.03, "Tl": 0.19, "La": 0.01}, "lowest_empty_state_shares": {"Si": 0.09, "O": 0.45, "Hf": 0.0, "Tl": 0.46, "La": 0.0}, "threshold_shift_V": -3.605, "largest_force_left_eV_per_angstrom": 0.102, "dopants": {"La": {"effective_coordination_number": 6.11, "oxygen_bond_angstrom": 2.445, "share_of_its_oxygens_on_Si": 0.15, "share_of_its_oxygens_on_Hf": 0.85}, "Tl": {"effective_coordination_number": 2.35, "oxygen_bond_angstrom": 2.489, "share_of_its_oxygens_on_Si": 0.46, "share_of_its_oxygens_on_Hf": 0.54}}, "Si_O_Si_bridges": 46, "oxygens_on_one_Si": 4, "O_O_bonds": 0}, "structure_from_the_learned_potentials": {"cell_angstrom": [10.5, 10.5, 29.0], "elements": "Si O O O O O O Si O Si O O Si O Si Si O O O O O O O Si O Si Si Si O Si O O Si O Si O O O Si Si O O O O O O Si Si O O O O O O Si Si O O O O O Si Si O O O O Si O Si O Si Hf O O Hf O O Hf Hf Hf O O Hf O O Hf O O O O O O Hf Hf O O Hf O O O O O O O O Hf O O Hf O O Hf Hf O O Hf O O O O O O Hf O Hf O O O Hf O O O Hf Hf Hf Hf O O O O O Hf Hf Tl O Tl Tl O O O O Tl O La Tl Tl La", "tags": "11101010101011101001100101010110001111101001011000011100110100110100000121111222111222112121221211121112111222122122121122212111121221212121222211111111111111", "positions_angstrom": [[6.205, 5.448, 12.923], [3.018, 9.934, 11.059], [3.728, 3.412, 14.262], [4.388, 4.452, 6.084], [5.062, 4.461, 12.204], [7.135, 4.186, 6.017], [1.479, 1.473, 11.584], [8.097, 5.47, 6.393], [6.143, 5.335, 14.501], [2.338, 1.19, 5.829], [6.477, 1.045, 9.865], [5.652, 2.505, 7.462], [5.666, 7.693, 9.65], [6.753, 6.483, 9.984], [8.964, 4.658, 11.44], [0.326, 8.301, 8.454], [9.662, 8.206, 12.355], [5.387, 7.601, 8.062], [7.51, 8.94, 6.995], [8.221, 10.34, 11.661], [4.828, 8.614, 14.308], [2.685, 3.723, 7.796], [7.8, 0.941, 7.586], [1.1, 3.021, 11.227], [9.202, 10.196, 5.44], [6.774, 10.232, 10.901], [0.176, 9.542, 5.771], [3.813, 3.441, 12.673], [9.549, 5.746, 5.692], [3.006, 1.049, 11.119], [9.911, 5.943, 11.118], [5.148, 8.707, 5.8], [6.307, 1.23, 8.233], [0.181, 9.492, 7.385], [2.682, 8.479, 10.393], [5.992, 7.034, 12.483], [9.885, 8.16, 9.733], [4.143, 7.724, 10.287], [7.304, 5.227, 9.144], [5.132, 10.328, 6.056], [7.794, 4.967, 12.516], [1.743, 5.409, 5.856], [5.978, 4.854, 8.298], [2.36, 3.878, 11.848], [0.517, 6.892, 7.663], [3.284, 1.651, 9.594], [5.966, 8.542, 13.196], [0.481, 6.482, 6.089], [0.49, 7.967, 5.304], [2.345, 2.781, 5.371], [3.814, 0.568, 5.511], [6.602, 8.985, 9.881], [1.87, 8.634, 8.998], [10.108, 3.495, 11.711], [2.765, 4.144, 6.226], [6.256, 7.944, 6.731], [8.088, 4.187, 10.117], [7.501, 8.843, 13.712], [8.501, 5.274, 7.968], [4.032, 1.879, 12.067], [6.557, 0.323, 5.394], [7.849, 10.387, 6.324], [8.843, 9.474, 12.989], [1.548, 7.646, 11.288], [1.267, 0.123, 5.199], [1.042, 2.916, 9.532], [5.297, 0.058, 7.682], [2.272, 2.344, 8.542], [1.971, 1.234, 7.412], [5.749, 4.013, 6.908], [7.004, 6.656, 6.113], [10.4, 7.488, 11.159], [9.852, 2.296, 23.366], [4.19, 2.398, 17.928], [6.848, 2.188, 18.031], [0.4, 5.801, 19.665], [9.655, 7.524, 20.088], [3.454, 4.045, 23.792], [2.011, 7.544, 22.271], [4.602, 5.793, 23.359], [2.986, 4.009, 18.602], [4.296, 9.629, 17.808], [4.55, 7.541, 19.48], [9.85, 5.795, 23.374], [5.852, 5.794, 21.774], [5.894, 0.543, 23.74], [0.294, 2.3, 19.69], [1.752, 4.05, 20.214], [8.702, 7.547, 23.801], [1.62, 9.515, 18.102], [8.705, 0.552, 23.8], [1.751, 0.567, 20.107], [8.703, 4.044, 23.796], [4.601, 9.291, 23.364], [0.385, 9.182, 19.686], [0.601, 9.289, 21.789], [9.465, 5.842, 18.122], [8.311, 4.118, 18.407], [7.147, 9.294, 18.198], [0.645, 4.047, 23.739], [7.007, 4.02, 20.037], [1.675, 2.413, 18.209], [7.874, 4.047, 16.412], [3.129, 9.292, 21.977], [6.972, 7.556, 20.173], [9.397, 2.414, 18.216], [0.488, 9.718, 16.297], [8.381, 2.297, 21.977], [0.645, 0.546, 23.739], [7.267, 7.546, 22.267], [6.956, 5.94, 18.152], [3.454, 7.544, 23.791], [9.852, 9.295, 23.376], [5.588, 5.816, 19.608], [8.38, 9.298, 21.99], [3.126, 5.794, 21.975], [8.273, 0.645, 18.287], [0.608, 2.294, 21.783], [4.367, 5.306, 17.705], [9.721, 0.42, 19.701], [0.6, 5.798, 21.787], [3.132, 2.293, 21.982], [5.895, 4.05, 23.739], [5.611, 2.261, 19.65], [3.454, 0.542, 23.795], [5.588, 9.348, 19.537], [9.806, 8.756, 17.864], [6.969, 0.59, 20.112], [1.712, 5.543, 18.11], [7.268, 0.547, 22.272], [1.713, 7.545, 20.039], [8.379, 5.797, 21.986], [5.894, 7.54, 23.735], [8.298, 7.523, 18.604], [7.265, 4.047, 22.267], [2.928, 0.643, 18.343], [4.6, 2.294, 23.371], [9.774, 4.102, 19.963], [5.854, 2.3, 21.789], [4.472, 4.051, 19.979], [0.644, 7.546, 23.749], [5.855, 9.29, 21.782], [2.016, 4.043, 22.266], [2.017, 0.543, 22.268], [9.676, 2.847, 7.696], [4.429, 0.591, 19.83], [2.793, 7.066, 14.004], [4.824, 0.193, 15.506], [5.734, 9.792, 12.088], [9.229, 0.377, 16.541], [1.483, 8.114, 15.744], [2.006, 0.565, 16.218], [1.324, 2.675, 15.43], [9.797, 10.219, 14.014], [5.613, 3.87, 16.174], [8.344, 1.664, 14.792], [8.808, 5.925, 15.332], [2.959, 7.519, 17.694]]}, "structure_after_r2SCAN": {"cell_angstrom": [10.5, 10.5, 29.0], "elements": "Si O O O O O O Si O Si O O Si O Si Si O O O O O O O Si O Si Si Si O Si O O Si O Si O O O Si Si O O O O O O Si Si O O O O O O Si Si O O O O O Si Si O O O O Si O Si O Si Hf O O Hf O O Hf Hf Hf O O Hf O O Hf O O O O O O Hf Hf O O Hf O O O O O O O O Hf O O Hf O O Hf Hf O O Hf O O O O O O Hf O Hf O O O Hf O O O Hf Hf Hf Hf O O O O O Hf Hf Tl O Tl Tl O O O O Tl O La Tl Tl La", "tags": "11101010101011101001100101010110001111101001011000011100110100110100000121111222111222112121221211121112111222122122121122212111121221212121222211111111111111", "positions_angstrom": [[6.097, 5.628, 12.727], [2.967, 9.99, 11.065], [3.66, 3.682, 14.091], [4.388, 4.452, 6.084], [5.018, 4.59, 11.971], [7.135, 4.186, 6.017], [1.455, 1.54, 11.578], [8.097, 5.47, 6.393], [5.903, 5.668, 14.277], [2.338, 1.19, 5.829], [6.46, 1.106, 9.845], [5.652, 2.505, 7.462], [5.641, 7.717, 9.677], [6.79, 6.53, 9.916], [8.924, 4.711, 11.425], [0.326, 8.301, 8.454], [9.494, 8.202, 12.297], [5.387, 7.601, 8.062], [7.51, 8.94, 6.995], [8.162, 10.369, 11.595], [4.61, 8.656, 14.116], [2.685, 3.723, 7.796], [7.8, 0.941, 7.586], [1.062, 3.074, 11.2], [9.202, 10.196, 5.44], [6.712, 10.288, 10.872], [0.176, 9.542, 5.771], [3.781, 3.601, 12.524], [9.549, 5.746, 5.692], [2.984, 1.108, 11.139], [9.901, 5.962, 11.055], [5.148, 8.707, 5.8], [6.307, 1.23, 8.233], [0.181, 9.492, 7.385], [2.639, 8.534, 10.405], [5.896, 7.204, 12.186], [9.842, 8.178, 9.692], [4.084, 7.775, 10.235], [7.301, 5.236, 9.138], [5.132, 10.328, 6.056], [7.699, 5.109, 12.397], [1.743, 5.409, 5.856], [5.978, 4.854, 8.298], [2.325, 3.979, 11.689], [0.517, 6.892, 7.663], [3.27, 1.651, 9.585], [5.8, 8.626, 13.085], [0.481, 6.482, 6.089], [0.49, 7.967, 5.304], [2.345, 2.781, 5.371], [3.814, 0.568, 5.511], [6.543, 9.043, 9.843], [1.852, 8.664, 8.99], [10.065, 3.537, 11.679], [2.765, 4.144, 6.226], [6.256, 7.944, 6.731], [8.088, 4.184, 10.087], [7.333, 8.883, 13.63], [8.501, 5.274, 7.968], [4.007, 2.003, 12.019], [6.557, 0.323, 5.394], [7.849, 10.387, 6.324], [8.688, 9.485, 12.934], [1.463, 7.736, 11.28], [1.267, 0.123, 5.199], [1.018, 2.91, 9.498], [5.297, 0.058, 7.682], [2.272, 2.344, 8.542], [1.971, 1.234, 7.412], [5.749, 4.013, 6.908], [7.004, 6.656, 6.113], [10.321, 7.528, 11.141], [9.18, 2.558, 23.024], [3.55, 2.664, 17.623], [6.223, 2.494, 17.705], [-0.259, 6.052, 19.331], [8.976, 7.776, 19.708], [2.782, 4.307, 23.451], [1.339, 7.806, 21.929], [3.93, 6.055, 23.017], [2.346, 4.272, 18.272], [3.679, 9.881, 17.489], [3.914, 7.814, 19.216], [9.178, 6.058, 23.033], [5.18, 6.056, 21.432], [5.222, 0.805, 23.399], [-0.333, 2.541, 19.377], [1.086, 4.292, 19.859], [8.03, 7.809, 23.46], [0.986, 9.771, 17.824], [8.033, 0.814, 23.459], [1.091, 0.873, 19.765], [8.031, 4.306, 23.455], [3.928, 9.553, 23.023], [-0.295, 9.423, 19.353], [-0.071, 9.551, 21.448], [8.821, 6.08, 17.761], [7.69, 4.34, 18.13], [6.51, 9.553, 17.834], [-0.027, 4.309, 23.398], [6.338, 4.278, 19.712], [1.02, 2.675, 17.849], [7.468, 4.186, 16.068], [2.457, 9.554, 21.635], [6.333, 7.796, 19.793], [8.779, 2.646, 17.918], [-0.108, 9.908, 15.95], [7.709, 2.559, 21.636], [-0.027, 0.808, 23.398], [6.595, 7.808, 21.926], [6.302, 6.106, 17.779], [2.781, 7.806, 23.45], [9.18, 9.557, 23.035], [4.94, 6.073, 19.294], [7.708, 9.56, 21.648], [2.454, 6.056, 21.634], [7.627, 0.912, 17.96], [-0.064, 2.557, 21.442], [3.707, 5.627, 17.432], [9.059, 0.64, 19.355], [-0.072, 6.06, 21.446], [2.46, 2.555, 21.641], [5.222, 4.312, 23.398], [4.944, 2.523, 19.327], [2.782, 0.804, 23.454], [4.959, 9.61, 19.22], [9.174, 8.949, 17.46], [6.313, 0.852, 19.748], [1.026, 5.762, 17.757], [6.596, 0.809, 21.931], [1.04, 7.778, 19.691], [7.707, 6.059, 21.645], [5.221, 7.802, 23.394], [7.636, 7.765, 18.217], [6.593, 4.309, 21.926], [2.283, 0.895, 18.025], [3.928, 2.556, 23.03], [9.107, 4.361, 19.637], [5.182, 2.562, 21.447], [3.806, 4.32, 19.661], [-0.028, 7.808, 23.407], [5.182, 9.552, 21.441], [1.344, 4.306, 21.925], [1.345, 0.805, 21.927], [9.64, 2.862, 7.834], [3.774, 0.842, 19.505], [2.463, 7.175, 13.97], [4.497, 0.302, 15.39], [5.624, 9.923, 12.01], [8.624, 0.675, 16.208], [1.008, 8.337, 15.473], [1.394, 0.803, 15.932], [0.45, 2.81, 15.426], [9.656, 10.202, 13.942], [5.128, 4.315, 15.961], [7.802, 2.091, 14.55], [8.89, 5.922, 15.235], [2.302, 7.773, 17.499]]}, "run_times": ["melt and quench of 2 cells with the learned potential PET-MAD, 64 runs (158 atoms): 2,806 to 4,915 s each on 4 vCPUs (AMD EPYC, Intel Xeon).", "r²SCAN relaxation, 125 runs (158 atoms): 82 to 870 s each on 16 vCPUs (AMD EPYC, Intel Xeon).", "HSE06 single point, 4 runs (158 atoms): 416 to 994 s each on 16 vCPUs (AMD EPYC, Intel Xeon)."]}